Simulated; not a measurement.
{"formula": "KLiCdS2", "space_group": "C2/m", "property": "refractive index and optical absorption", "method": {"name": "r²SCAN+rVV10 by independent particles, moved to HSE06's gap, without excitons, local fields, phonons or spin–orbit coupling", "program": "dft", "known_error": "In our tests on 54 crystals with direct gaps over 1.2 eV, it missed the refractive index measured below the gap by 3% on average, while Abbe numbers were about a quarter too high, and absorption near the edge was often only half the measured."}, "notes": ["The onsets share the error of HSE06's gap. In our tests on 150 semiconductors to which it gave 1 to 4 eV, HSE06 missed the measured gap by 0.3 eV on average, and was up to about 1 eV too narrow in ionic ones.", "The remaining notes are on the crystal's structure and ground state.", "The gap in r²SCAN+rVV10 is typically 20 to 30% too narrow, by our tests."], "caution": "The crystal's structure or ground state is in some doubt; see the notes after the results.", "values": {"refractive_index_at_long_wavelengths": 2.02, "electronic_permittivity": 4.07, "refractive_index_at_589_nm": 2.11, "refractive_index_at_589_nm_by_polarisation": {"at 27° from c": 2.04, "at 36° from a": 2.14, "along b": 2.14}, "birefringence_at_long_wavelengths": 0.082, "birefringence_at_589_nm": 0.107, "abbe_number": 14, "onset_of_direct_absorption_at_1_per_μm_eV": 3.09, "onset_above_band_gap_eV": 0.06, "onset_of_direct_absorption_at_10_per_μm_eV": 4.08, "direct_absorption_at_589_nm_per_μm": 0, "efficiency_of_an_ideal_solar_cell_0.5_μm_thick_by_direct_absorption_percent": 3.6}, "structure": {"cell": {"a": 13.149, "b": 4.179, "c": 8.967, "beta": 98.66}, "sites": [["K", "4i", 0.1644, 0, 0.1648], ["Li", "4i", 0.1814, 0, 0.5583], ["Cd", "4i", 0.4461, 0, 0.3133], ["S", "4i", 0.1309, 0, 0.815], ["S", "4i", 0.3671, 0, 0.5727]], "relaxed_in": "r²SCAN+rVV10", "starting_structure": "a calculated one from the Alexandria database"}, "ground_state": {"method": "r²SCAN+rVV10", "program": "dft", "energy_above_hull_meV_per_atom": 34, "magnetic_order": "none"}, "notes_on_the_results": {"notes": ["Every transition is moved up by 0.61 eV, which makes the least direct gap 3.03 eV, as in HSE06. That is also its band gap.", "The transition across r²SCAN+rVV10's least direct gap, at Γ, is allowed: its Kane energy 2|p|²/m is 1.65 eV, as a mean over polarisations. Another strong transition lies only 0.06 eV higher, and isn't counted.", "Some polarisation reaches 1 per μm at 3.04 eV, and at 3.32 eV all of them do, a spread of 0.28 eV. The first polarisation lies along a and the last perpendicular to the ab plane, 87° apart.", "Up to 10 eV, the mean ε₂, smoothed by 0.1 eV, has a peak of 6.2 at 7.5 eV.", "Sunlight (AM1.5G) offers 1.7 mA/cm² above the band gap of 3.03 eV, of which a film 500 nm thick on a mirror, with no reflection at its front, absorbs 1.5. With only the radiative loss of a perfect absorber with that gap, a film's efficiency would be 3.6%.", "The remaining notes are on the crystal's structure and ground state.", "The crystal lies 34 meV per atom above another structure of this formula, one from our own calculations in space group P2/m."]}, "run_times": {"this_property": ["HSE06 single point (10 atoms, 48 k-points): 18 s on 16 vCPUs (Intel Xeon).", "r²SCAN+rVV10 single point with independent-particle optics (10 atoms, 80 k-points, 40-point k-mesh for the optics, 90 bands, k·p interpolation between the k-points): 67 s on 4 vCPUs (Intel Xeon).", "r²SCAN+rVV10 single point with independent-particle optics (10 atoms, 80 k-points, 1 k-point for the optics, 18 empty bands): 39 s on 4 vCPUs (Intel Xeon).", "Together these used 12 vCPU-minutes."]}}